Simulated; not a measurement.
{"formula": "CrRu4Ga3", "space_group": "I4/mmm", "property": "relaxed structure and formation energy", "method": {"name": "r²SCAN", "program": "dft", "known_error": "On magnetic metals in our tests, it missed measured formation enthalpies by 0.08 eV per atom and volumes by 2% on average. Its competing phases and elements may have used any of our builds. Put on one zero, their energies agreed within 0.13 meV per atom in nine of ten, but about one magnetic run in fifty ended in another state."}, "notes": ["A learned potential took the relaxation's first steps, and DFT finished it. No distortion of lower symmetry was looked for, except any that an order of spins or orbitals brings, so the crystal may be unstable against one.", "The hull is built from a list of measured and predicted phases of these elements, in the same method. Most of those were relaxed by a learned potential and then loosely by DFT, which in a few left the potential's cell as it was.", "In our tests the cohesive energies of 22 transition metals missed by 0.4 eV per atom on average, and a compound carries its elements' errors in proportion.", "The states at the Fermi level are averaged over about 0.1 eV.", "A label such as Ga1 counts that element's sites, in the structure's order.", "Our list of phases has no other structure of this formula, so none was compared.", "r²SCAN puts the magnetic metals Cr, Fe and Co too low in energy beside many of their compounds, so one that has been made can seem unstable, most of all where that element is among its competing phases. In our tests, the formation energies of CoSb, Co₂P, Zr₂Co, HfCo₂, FeGe, FeSi and Cr₃Si lay about 0.1 to 0.2 eV per atom above measured ones, but those of Pt's alloys with Cr or Fe (CrPt₃, FePt, FePt₃ and Fe₃Pt) lay about as far below.", "r²SCAN can give a metal moments that are too large, or that the real one lacks, and can choose the wrong order."], "structure": {"cell": {"a": 4.243, "c": 11.956}, "sites": [["Cr", "2a", 0, 0, 0], ["Ru", "8g", 0, 0.5, 0.1268], ["Ga", "2b", 0, 0, 0.5], ["Ga", "4e", 0, 0, 0.249]], "relaxed_in": "r²SCAN", "before_relaxation": {"source": "a calculated one from the Alexandria database", "space_group": "I4/mmm", "cell": {"a": 4.257, "c": 12.091}, "sites": [["Cr", "2a", 0, 0, 0], ["Ru", "8g", 0, 0.5, 0.1248], ["Ga", "2b", 0, 0, 0.5], ["Ga", "4e", 0, 0, 0.2491]]}}, "values": {"formation_energy_eV_per_atom": -0.276, "energy_above_hull_meV_per_atom": 2, "cohesive_energy_eV_per_atom": 4.92, "band_gap_eV": 0.0, "states_at_fermi_level_per_eV_per_atom": 0.82, "unenhanced_sommerfeld_coefficient_mJ_per_K2_per_mol_of_atoms": 1.92, "density_g_per_cm3": 10.27, "volume_Å3_per_atom": 13.45, "magnetic_order": "ferromagnetic", "kind_of_order_is_decided_in_this_method": true, "net_moment_μB_per_formula_unit": 1.36, "dimensions_of_bonding": 3, "is_polar": false, "nearest_neighbours_Å": {"Ru–Ga": 2.58, "Cr–Ru": 2.61}, "neighbours": {"Cr": "8 Ru at 2.61 Å and 6 Ga (2 at 2.98 and 4 at 3.00 Å)", "Ru": "6 Ga (2 at 2.58, 2 at 2.59 and 2 at 2.61 Å), 2 Cr at 2.61 Å and 6 Ru (1 at 2.95, 4 at 3.00 and 1 at 3.03 Å)", "Ga1": "8 Ru at 2.61 Å, 4 Cr at 3.00 Å and 2 Ga at 3.00 Å", "Ga2": "8 Ru (4 at 2.58 and 4 at 2.59 Å), 1 Cr at 2.98 Å and 5 Ga at 3.00 Å"}, "lowest_mixture_of_other_formulas": [{"formula": "CrRu6Ga5", "space_group": "Immm", "share_of_atoms": 0.75, "formation_energy_eV_per_atom": -0.301, "structure_is_by_analogy": true}, {"formula": "Ru2CrGa", "space_group": "Fm-3m", "share_of_atoms": 0.25, "formation_energy_eV_per_atom": -0.207, "structure_is_from": "the Materials Project"}], "energy_above_that_mixture_meV_per_atom": 2}, "notes_on_the_results": {"notes": ["The formation energy is relative to antiferromagnetic bcc Cr, hcp Ru and α-Ga.", "The relaxed crystal is itself among the listed phases, one from Alexandria."]}, "run_times": {"relaxation_and_ground_state": ["The learned potential PET-OMat, first guess at the structure, which DFT may not use (8 atoms): 10 s on 4 vCPUs (AMD EPYC).", "r²SCAN single point, 2 runs (8 atoms, spin-polarised): 25 s (100 k-points) and 33 s (400 k-points, light settings) on 4 vCPUs (AMD EPYC).", "r²SCAN relaxation, 2 runs (spin-polarised): 13 s (8 atoms, 400 k-points, 6 steps) and 53 s (32 atoms, 108 k-points, 4 steps) on 16 vCPUs (AMD EPYC).", "r²SCAN relaxation (8 atoms, 400 k-points, 6 steps): 17 s on 4 vCPUs (AMD EPYC).", "r²SCAN single point, 8 runs: from 7 s (8 atoms, 400 k-points, light settings) to 22 s (8 atoms, 1,024 k-points, spin-polarised) on 4 vCPUs (AMD EPYC), summing to 2.1 min.", "r²SCAN single point, 5 runs (spin-polarised): from 10 s (16 atoms, 200 k-points, light settings) to 1.9 min (32 atoms, 256 k-points) on 16 vCPUs (AMD EPYC), summing to 3.7 min.", "r²SCAN single point with band energies (8 atoms, 1,024 k-points, bands at 184 k-points, spin-polarised): 17 s on 16 vCPUs (AMD EPYC).", "Together these used 95 vCPU-minutes."]}}